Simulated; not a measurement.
{"title": "Selective deposition: a molecule's loss from a full layer of BuPO₃H₂ [butylphosphonic acid] on bare Cu(111), by heat", "notation": "A star marks what is bound to the surface. Where an atom or a bond is called the face's, it may be the layer's.", "scope": "Only a few sorts of loss were searched, and “the by-product” is whatever leaves the layer. The molecule's going back as it came isn't among them. What a scission leaves on the metal wasn't followed further. No other isomer of what leaves was searched.", "series": [{"series": "Selective deposition: a molecule's loss from a layer of BuPO₃H₂ [butylphosphonic acid] on each surface, by heat", "what_changes": "the surface"}, {"series": "Selective deposition: a molecule's loss from a layer of each inhibitor on bare Cu(111), by heat", "what_changes": "the inhibitor"}], "method": {"slab": "The slab was cut from the bulk crystal, with 4 atomic layers. The lowest 2 are held at the bulk's places. Its pattern was then repeated in a wider cell. It carries a layer of PC₄H₁₀O₃ from BuPO₃H₂, held by O–Cu bonds (BuPO₃H₂ → PC₄H₁₀O₃* + ½ H₂), with 8 in the cell, or 5.4 per nm². Learned potentials proposed that packing, and it's full by our own criterion. For each sort of loss up to three molecules were tried, from the half that the potential finds better held (or the nearest pairs, for a disulfide), and the easiest is given. A weaker one may go sooner, and the last ones later. For this record DFT relaxed all but the 54 held atoms of the slab's 252 (Cu₁₀₈P₈C₃₂H₈₀O₂₄), in a periodic cell of 13.08 by 13.08 Å at 120° (1.48 nm²) that is 30 Å high.", "dft": "Plane-wave PAW DFT, with a cutoff of 540 eV (around which the plane waves fade out), a 2×2 mesh of k-points shifted from Γ by 0.5 and 0.5 of a step, Gaussian smearing of 0.2 eV and a dipole correction. Structures were converged on r²SCAN+rVV10's own forces, to 0.03 eV/Å unless a doubt says otherwise, by our optimiser, in which a learned potential only chooses the next point. Each energy is then a single point with a search for lower electronic states, magnetic ones included. The values in optB88-vdW, rev-vdW-DF2 and RPBE are such single points on r²SCAN+rVV10's structures, and not those methods' own minima or saddles. RPBE has no dispersion term, so can put a state that dispersion binds, as it does a large adsorbed molecule, far too high.", "search_for_reactions": "The sorts of reaction were chosen by rule, from the molecule's groups and the face's sites. Each was searched with the potential PET-MAD (PET-MAD-S 1.6, learned from r²SCAN without spin), with D3(BJ) added, from many conformers at a few sites of each kind, by climbing from half-made bonds and by driving them. DFT followed the likeliest paths of the likeliest sorts, going by their tops and by how firmly their products are held. A product is its own path's, and a lower one may lie at another site. A saddle has a negative curvature in DFT, and was followed down on both sides. No barrier was searched for between the layer and a path's own start. A lower path, or another reaction altogether, may exist.", "warnings": "The optimiser's points go through the program's interface for dynamics, which can warn of a trajectory's energy whenever the search jumps to an unrelated structure. A real change of electronic state at a given structure shows against its single point, and is then listed as a doubt.", "states": "All of these are r²SCAN+rVV10's, unless a key names another method. An atom's number is its place in the cell, and a bonded neighbour is any atom within about 1.3 times the sum of the covalent radii, which at a saddle can be a mere contact. Energies count from the surface before the step, with any arriving gas far away. An imaginary wavenumber is from DFT's curvature along a direction that the optimiser's model gave, so its size is a lower limit. Atoms' moments are Hirshfeld's. The dipole is the whole cell's, and is positive where its positive end is on top. Lists of vibrations hold the other atoms still, and so can give a smaller imaginary one. Positions are those of the molecule and the atoms that hold it, with the vacuum along +z."}, "known_errors": ["This method's transition states missed our check against measurements: r²SCAN+rVV10 put 18 of 19, mostly of small molecules on silicon and metals, lower against the gas than experiments do, and was off by 0.38 eV on average (76% of their mean size, or 3.7 decades in a rate at 250 °C), and rev-vdW-DF2 by 0.30 eV (59%). A second check judged r²SCAN+rVV10's mean errors by pass marks that we fixed beforehand. Its measurements are mostly of small molecules, and its desorptions mostly of weakly bound ones, near 200 K. The 55 free-energy barriers to desorption from metals were 22% off, mostly too high, which passes, but is no better than guessing one value for all (rev-vdW-DF2 was 30% off, mostly too low, and misses). Without Au and Ag r²SCAN+rVV10's error is 32%, which would miss. The 31 on bare oxides and graphite were 18% off, which passes (rev-vdW-DF2 was 29% off, and misses). The 20 prefactors of desorption were 1.5 decades off, mostly too high, which only just passes, but is no better than guessing one value for all. The 16 free-energy barriers to a first reaction on metals were 26% off, mostly too low, which misses (rev-vdW-DF2 was 26% off, mostly too low, and misses). The 14 free-energy barriers to a layer's decomposition on metals were 51% off, mostly too high, which misses, and is no better than guessing one value for all (rev-vdW-DF2 was 50% off, and misses). The worst was four times too high, in a perfect layer that left its fragments no free site, and 3 more layers gave no value. The 10 chances that a precursor reacts at a collision were 4.2 decades off, too high in 8, which misses, and is no better than guessing one value for all (rev-vdW-DF2 was 4.0 decades off, too high in 8, and misses). About half of those references are our estimates from the dose that saturates a face, whereas the calculation is for its best site. The 12 chances that H₂ or CH₄ reacts at a collision with a metal were 1.6 decades off, too high in 12, which passes (rev-vdW-DF2 was 1.0 decades off, too high in 10, and passes). The 43 full layers' densities were 27% off, which misses. On metals the outcome was right for 42 of 43 molecules that react on heating, and 18 of 27 that leave whole, which misses. Another 5 of its slowest cases hadn't ended. No rate was checked for a precursor of Mo, Ru or Hf, on a native oxide, or for any precursor on a layer.", "Outside the rates, energies are electronic ones, extrapolated to no smearing, with no zero-point, thermal or entropy terms and no spin–orbit coupling. They hold for this slab and coverage, and the slab's size wasn't varied for this case.", "The layer is one small, perfect patch, and its neighbours' rearranging adds noise to every energy. A molecule beside a gap, a step or an earlier loss may go much sooner. One that has made further bonds to the face or to its neighbours, which this layer leaves out, may go much later.", "These are calculated steps on ideal slabs, and no forecast of whether or where a film grows, even where the methods agree. A rule that we built on such steps called 22 of 50 published cases of selective deposition rightly (44%), where always saying “no selectivity” gets 25."], "doubts": ["An acid's layer on a metal may also decompose by C–H scission, which wasn't searched, and so may go far sooner than this.", "Some of these results are doubtful; see the notes after them."], "reactions": [{"sort": "P–O scission", "equation": "C₄H₁₀O₃P* → C₄H₁₀O₂P* + O*", "reacting_bonds": {"where_the_path's_search_began": "with the P brought to a Cu atom bonded to nine Cu and one O, for the second molecule that was tried", "bonds_to_break": ["P113–O115"], "pairs_that_the_search_drew_together": ["P113–Cu88"]}, "outcome": "One saddle was found on the path.", "doubts": ["Some of these results are doubtful; see the notes after them."], "values": [{"quantity": "energy of the highest saddle, from the surface before it", "eV": {"r²SCAN+rVV10": 2.35, "optB88-vdW": 2.34, "rev-vdW-DF2": 2.26, "RPBE": 2.67}, "agreement": "The slab's 3 methods with dispersion agree on the sign, and span 0.09 eV, or 4% of r²SCAN+rVV10's value. RPBE, without dispersion, has the same sign as r²SCAN+rVV10."}, {"quantity": "reaction energy with all the products on the surface, from the surface before it", "eV": {"r²SCAN+rVV10": 2.04, "optB88-vdW": 2.11, "rev-vdW-DF2": 2.04, "RPBE": 2.5}, "agreement": "The slab's 3 methods with dispersion agree on the sign, and span 0.07 eV, or 3% of r²SCAN+rVV10's value. RPBE, without dispersion, has the same sign as r²SCAN+rVV10."}], "states": [{"state": "the path's start", "is": "a minimum", "energy_eV": 0.0, "lengths_Å": {"P113–O115": 1.52, "P113–Cu88": 2.93}, "other_bonds_since_the_reactants": "Cu82–O204, Cu86–O187, Cu92–O223, Cu93–O114, Cu94–O151, Cu96–O222, Cu102–O133 and Cu108–O168 formed, and Cu82–O241, Cu87–O115, Cu89–O205, Cu92–O114, Cu93–O151, Cu94–O204 and Cu95–O222 parted"}, {"state": "the saddle", "is": "a saddle", "energy_eV": 2.35, "lengths_Å": {"P113–O115": 2.23, "P113–Cu88": 2.3}, "imaginary_wavenumber_per_cm": 263, "bonded_neighbours_Å": {"Cu88": "O115 1.94, P113 2.30, 9 Cu at 2.41 to 2.66", "P113": "O114 1.56, O116 1.58, C112 1.81, Cu88 2.30", "O115": "Cu87 1.89, Cu85 1.94, Cu88 1.94"}, "bader_charges_e": {"Cu88": 0.19, "P113": 2.66, "O115": -0.99}, "work_function_eV": 3.68, "dipole_e_Å": 1.03, "other_bonds_since_the_reactants": "Cu82–O204, Cu86–O187, Cu92–O223, Cu93–O114, Cu94–O151, Cu96–O222, Cu97–O133, Cu102–O133 and 1 more formed, and Cu82–O241, Cu89–O205, Cu92–O114, Cu93–O151, Cu94–O204 and Cu95–O222 parted"}, {"state": "the path's end", "is": "a minimum", "energy_eV": 2.04, "lengths_Å": {"P113–O115": 2.83, "P113–Cu88": 2.24}, "bonded_neighbours_Å": {"Cu88": "O115 1.92, P113 2.24, 9 Cu at 2.43 to 2.74", "P113": "O114 1.57, O116 1.59, C112 1.82, Cu88 2.24", "O115": "Cu87 1.82, Cu85 1.85, Cu88 1.92"}, "bader_charges_e": {"Cu88": 0.27, "P113": 2.41, "O115": -1.0}, "work_function_eV": 3.8, "dipole_e_Å": 0.93, "other_bonds_since_the_reactants": "Cu82–O204, Cu85–O115, Cu86–O187, Cu92–O223, Cu93–O114, Cu94–O151, Cu96–O222, Cu102–O133 and 1 more formed, and Cu82–O241, Cu89–O205, Cu92–O114, Cu93–O151, Cu94–O204, Cu95–O222 and Cu107–O168 parted"}], "vibrations_at_its_top": {"method": "r²SCAN+rVV10, harmonic, with imaginary wavenumbers written as negative", "moving_atoms": "HCuO3P", "zero_point_energy_less_the_reactants_eV": -0.07, "wavenumbers_per_cm": [2714, 1232, 980, 879, 844, 511, 474, 412, 386, 357, 310, 275, 238, 206, 177, 162, 150, -241]}, "positions_Å": {"the saddle": "Cu85 2.91 5.08 12.17; Cu87 2.87 2.45 12.11; Cu88 5.15 3.82 12.23; C112 4.36 3.04 15.84; P113 5.48 3.47 14.48; O114 6.39 2.24 14.21; O115 3.57 3.69 13.35; O116 6.26 4.64 15.18", "the path's end": "Cu85 2.89 5.13 12.10; Cu87 2.85 2.41 12.05; Cu88 5.10 3.84 12.40; C112 4.64 3.15 15.76; P113 5.88 3.53 14.48; O114 6.75 2.25 14.26; O115 3.36 3.72 13.20; O116 6.71 4.64 15.27"}, "notes_on_the_results": {"doubts": ["By the path's start, Cu82–O204, Cu86–O187, Cu96–O222 and Cu102–O133 formed, and Cu82–O241, Cu94–O204 and Cu95–O222 parted too. The energies include that.", "By the saddle, Cu97–O133 formed too. The energies include that."]}}, {"sort": "P–C scission", "equation": "C₄H₁₀O₃P* → C₄H₉* + HO₃P*", "reacting_bonds": {"where_the_path's_search_began": "with the C brought to a Cu atom bonded to nine Cu and one O, for the second molecule that was tried", "bonds_to_break": ["P113–C112"], "pairs_that_the_search_drew_together": ["C112–Cu87"]}, "outcome": "One saddle was found on the path.", "doubts": ["Some of these results are doubtful; see the notes after them."], "values": [{"quantity": "energy of the highest saddle, from the surface before it", "eV": {"r²SCAN+rVV10": 2.98, "optB88-vdW": 2.66, "rev-vdW-DF2": 2.76, "RPBE": 2.79}, "agreement": "The slab's 3 methods with dispersion agree on the sign, and span 0.32 eV, or 11% of r²SCAN+rVV10's value. RPBE, without dispersion, has the same sign as r²SCAN+rVV10."}, {"quantity": "reaction energy with all the products on the surface, from the surface before it", "eV": {"r²SCAN+rVV10": 2.73, "optB88-vdW": 2.43, "rev-vdW-DF2": 2.54, "RPBE": 2.57}, "agreement": "The slab's 3 methods with dispersion agree on the sign, and span 0.30 eV, or 11% of r²SCAN+rVV10's value. RPBE, without dispersion, has the same sign as r²SCAN+rVV10."}], "states": [{"state": "the saddle", "is": "a saddle", "energy_eV": 2.98, "lengths_Å": {"P113–C112": 2.38, "C112–Cu87": 1.99}, "imaginary_wavenumber_per_cm": 65, "bonded_neighbours_Å": {"Cu87": "O223 1.98, O188 2.10, C112 1.99, P113 2.18", "C112": "H125 1.09, H124 1.09, C111 1.52, Cu87 1.99", "P113": "O115 1.52, O114 1.56, O116 1.57, Cu87 2.18"}, "bader_charges_e": {"Cu87": 0.7, "C112": -0.22, "P113": 3.01}, "work_function_eV": 3.21, "dipole_e_Å": 1.42, "other_bonds_since_the_reactants": "Cu83–O240, Cu84–O115, Cu87–O188, Cu87–O223, Cu90–O223, Cu91–O114, Cu97–O150, Cu100–O133 and 3 more formed, and Cu57–Cu87, Cu59–Cu87, Cu60–Cu87, Cu84–Cu87, Cu84–O240, Cu85–Cu87, Cu87–Cu88, Cu87–Cu91 and 10 more parted"}, {"state": "the path's end", "is": "a minimum", "energy_eV": 2.73, "lengths_Å": {"P113–C112": 2.98, "C112–Cu87": 2.02}, "bonded_neighbours_Å": {"Cu87": "O188 1.99, O223 2.16, C112 2.02, P113 2.14, Cu86 2.72", "C112": "H125 1.09, H124 1.09, C111 1.51, Cu87 2.02", "P113": "O115 1.55, O114 1.58, O116 1.59, Cu87 2.14"}, "bader_charges_e": {"Cu87": 0.63, "C112": -0.18, "P113": 2.76}, "moments_muB": {"cell": 0.42, "Cu87": 0.11, "C112": 0.13, "P113": 0.02}, "work_function_eV": 3.52, "dipole_e_Å": 1.17, "other_bonds_since_the_reactants": "Cu83–O240, Cu84–O115, Cu87–P113, Cu87–O188, Cu87–O223, Cu90–O223, Cu91–O114, Cu97–O150 and 6 more formed, and Cu57–Cu87, Cu59–Cu87, Cu60–Cu87, Cu84–Cu87, Cu84–O240, Cu85–Cu87, Cu87–Cu88, Cu87–Cu91 and 12 more parted"}], "notes_on_the_results": {"doubts": ["The path's start lies 1.11 eV above the surface before the step. No path up to it was converged, so a higher saddle may lie there.", "By the path's start, Cu97–O150, Cu100–O133, Cu104–O132 and Cu105–O169 formed, and Cu98–O150, Cu101–O133, Cu104–O241 and Cu105–O132 parted too. The energies include that.", "By the saddle, Cu102–O187 formed, and Cu99–O205 and Cu106–O169 parted too. The energies include that.", "By the path's end, O188–H198 parted too. The energies include that."]}}], "rates": {"about": "Rates are by transition-state theory, from each named method's energies on r²SCAN+rVV10's structures, with a value for each temperature. The spread is the range of the methods' logarithms. rev-vdW-DF2 and optB88-vdW are close kin, so their agreement shows little. Gases are ideal, with their translation, rigid rotation, symmetry number and spin. Calculated vibrations are r²SCAN+rVV10's harmonic ones, of the whole molecule and of the surface's light atoms that it engages. A small imaginary one counts as real, and any under 50 cm⁻¹ is raised to that. Estimated vibrations come from a rule of ours, which turns a gas's rigid motions into soft vibrations and is fitted to calculated ones, so their prefactors are only typical ones. On 919 calculated states, most of them outside that fit, it misses the free energy's thermal part by 12% on average (about 13-fold in a rate at 280 °C), and by far more with bulky ligands, so it's shifted to match a like calculated state where there is one. “At once” marks a constant over kT/h, about 10¹³ s⁻¹, where this theory fails and no spread is given. A reaction's rate is how fast an unreacted site is converted for good, if that were its only reaction. A product can fall back until its by-product leaves, or until a further step uses it up, which is assumed to take a second. Only the time that a site spends unreacted is counted, so a rate can exceed that step's. Tunnelling, other conformers and a weakly bound molecule's free gliding are left out, so the spread isn't the whole error. These are single steps on an ideal face, and not rates of growth.", "celsius": [150, 250, 350, 450], "reactions": [{"equation": "C₄H₁₀O₃P* → C₄H₁₀O₂P* + O*", "note": "By r²SCAN+rVV10 at 150 °C its product mostly falls back, so its rate rests on the assumed further step, and would be higher if that is quicker, as when its parts move apart on the metal or one of them desorbs.", "vibrations": "calculated and estimated", "over_its_transition_state": {"log10_prefactor_per_second_at_250_C": 13.2, "arrhenius_activation_energy_eV_at_250_C": {"r²SCAN+rVV10": 2.31, "rev-vdW-DF2": 2.23, "optB88-vdW": 2.31}, "log10_rate_constant_per_second": {"r²SCAN+rVV10": [-14.3, -9.1, -5.5, -2.9], "rev-vdW-DF2": [-13.3, -8.2, -4.8, -2.3], "optB88-vdW": [-14.3, -9.1, -5.5, -2.9], "spread": [1.0, 0.9, 0.7, 0.6]}}, "log10_reverse_rate_constant_per_second": {"r²SCAN+rVV10": [9.3, 10.1, 10.6, 11.0], "rev-vdW-DF2": [10.3, 10.9, 11.3, 11.6], "optB88-vdW": [10.1, 10.8, 11.2, 11.5], "spread": [1.0, 0.8, 0.7, 0.6]}, "log10_rate_of_first_reaching_its_product_per_site_per_second": {"r²SCAN+rVV10": [-14.3, -9.1, -5.5, -2.9], "rev-vdW-DF2": [-13.3, -8.2, -4.8, -2.3], "optB88-vdW": [-14.3, -9.1, -5.5, -2.9], "spread": [1.0, 0.9, 0.7, 0.6]}, "log10_rate_per_site_per_second_if_it_were_the_only_reaction": {"r²SCAN+rVV10": [-23.6, -19.2, -16.1, -13.9], "rev-vdW-DF2": [-23.6, -19.1, -16.1, -13.9], "optB88-vdW": [-24.5, -19.8, -16.7, -14.4], "spread": [0.9, 0.7, 0.6, 0.5]}}, {"equation": "C₄H₁₀O₃P* → C₄H₉* + HO₃P*", "note": "By r²SCAN+rVV10 at 150 °C its product mostly falls back, so its rate rests on the assumed further step, and would be higher if that is quicker, as when its parts move apart on the metal or one of them desorbs.", "vibrations": "estimated", "over_its_transition_state": {"log10_prefactor_per_second_at_250_C": 13.2, "log10_rate_constant_per_second": {"r²SCAN+rVV10": [-21.2, -14.7, -10.2, -6.9], "rev-vdW-DF2": [-18.6, -12.5, -8.4, -5.4], "optB88-vdW": [-17.4, -11.5, -7.6, -4.7], "spread": [3.8, 3.2, 2.6, 2.2]}}, "log10_rate_per_site_per_second_if_it_were_the_only_reaction": {"r²SCAN+rVV10": [-31.9, -25.8, -21.7, -18.8], "rev-vdW-DF2": [-29.6, -24.0, -20.2, -17.4], "optB88-vdW": [-28.3, -22.9, -19.3, -16.7], "spread": [3.6, 2.9, 2.4, 2.1]}}]}, "notes_on_the_results": {"doubts": ["In C₄H₁₀O₃P* → C₄H₁₀O₂P* + O* nothing was followed to the gas. Its products lie where the path ended, which may be far above their lowest places. So the molecule may decompose nearly as fast as it crosses that top.", "In C₄H₁₀O₃P* → C₄H₉* + HO₃P* nothing was followed to the gas. Its products lie where the path ended, which may be far above their lowest places. So the molecule may decompose nearly as fast as it crosses that top.", "At the top of C₄H₁₀O₃P* → C₄H₉* + HO₃P* one of the face's Cu atoms is pulled 2.8 Å out of it. The top's energy includes that, so it isn't the reaction's on a flat face."]}, "run_times": ["r²SCAN+rVV10 relaxation, with the learned potential PET-MAD choosing the steps (252 atoms): 541 s on 16 vCPUs (AMD EPYC).", "r²SCAN+rVV10 single point, with a search for lower electronic states, 7 runs (252 atoms): 1,525 to 3,867 s each on 16 vCPUs (AMD EPYC).", "search for the step's paths with the learned potential PET-MAD and D3(BJ), 2 runs (252 atoms): 7,358 to 9,789 s each on 32 vCPUs (AMD EPYC).", "r²SCAN+rVV10 search for saddles and their ends in the DFT code, with the learned potential PET-MAD choosing the steps, 2 runs (252 atoms): 3,000 to 6,817 s each on 16 vCPUs (AMD EPYC).", "rev-vdW-DF2 single point, with a search for lower electronic states (252 atoms): 1,212 s on 16 vCPUs (AMD EPYC).", "optB88-vdW single point, with a search for lower electronic states (252 atoms): 1,367 s on 16 vCPUs (Intel Xeon).", "RPBE single point, with a search for lower electronic states (252 atoms): 1,234 s on 16 vCPUs (AMD EPYC).", "a run of the DFT code that needed more memory, 2 runs (252 atoms): 948 to 1,984 s each on 16 vCPUs (AMD EPYC, Intel Xeon).", "rev-vdW-DF2 single points on 2 structures in the DFT code, with a search for lower electronic states, 2 runs (252 atoms): 1,105 to 1,470 s each on 32 vCPUs (AMD EPYC, Intel Xeon).", "optB88-vdW single points on 2 structures in the DFT code, with a search for lower electronic states, 2 runs (252 atoms): 1,202 to 3,401 s each on 32 vCPUs (Intel Xeon).", "RPBE single points on 2 structures in the DFT code, with a search for lower electronic states (252 atoms): 6,826 s on 16 vCPUs (Intel Xeon).", "RPBE single points on 2 structures in the DFT code, with a search for lower electronic states (252 atoms): 1,368 s on 32 vCPUs (AMD EPYC).", "r²SCAN+rVV10 force constants by finite differences in the DFT code, 2 runs (252 atoms): 2,862 to 5,036 s each on 16 vCPUs (AMD EPYC, Intel Xeon)."]}